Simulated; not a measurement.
{"formula": "Ca8InN4", "space_group": "I4/m", "property": "Bader charges", "method": {"name": "r²SCAN, with Bader's analysis of the density", "program": "our DFT code", "known_error": "In our tests on over 100 crystals, our DFT code's and VASP's mean charges of an element differed by 0.01 e in the median, and by about 0.3 e at most, in perchlorates, where our DFT code's match a calculation with all the electrons."}, "notes": ["Sites are numbered by element in the order of the structure's list, and are given only where an element's atoms differ by 0.05 e or more.", "A Bader charge is not an oxidation state: in a salt it's usually smaller, and in an alloy it also counts how the atoms share the space.", "Our own script averages the atoms' charges, and gives any maximum of the density on a bond between two like atoms of a non-metal or metalloid to those atoms.", "Electrons between the atoms, as in an electride, count as an atom's unless the density has a maximum there.", "The remaining notes are on the crystal's structure and ground state.", "r²SCAN can give a metal moments that are too large, or that the real one lacks, and can choose the wrong order."], "structure": {"cell": {"a": 12.377, "c": 3.646}, "sites": [["Ca", "8h", 0.0416, 0.3317, 0], ["Ca", "8h", 0.3043, 0.3479, 0], ["In", "2a", 0, 0, 0], ["N", "8h", 0.155, 0.6658, 0]], "relaxed_in": "r²SCAN", "starting_structure": "a calculated one from the Alexandria database"}, "values": {"mean_charges_e": {"Ca": 1.31, "In": -2.09, "N": -2.1}, "charges_of_unlike_sites_e": {"Ca1": 1.27, "Ca2": 1.35}, "mean_basin_volumes_Å3": {"Ca": 15.9, "In": 61.5, "N": 22.7}}, "ground_state": {"method": "r²SCAN", "program": "our DFT code", "energy_above_hull_meV_per_atom": 31, "magnetic_order": "ferromagnetic"}, "run_times": {"this_property": ["Our DFT code, r²SCAN single point with Bader charges (13 atoms, 324 k-points, spin-polarised): 36 s on 16 vCPUs (AMD EPYC)."]}}